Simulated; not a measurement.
{"formula": "C9H10BrNO", "space_group": "Cc", "property": "relaxed structure and formation energy", "method": {"name": "r²SCAN+rVV10", "program": "dft", "known_error": "On molecular and organic crystals with hydrogen in our tests, none with a Hubbard U, it put 14 formation energies 0.1 eV per atom below their measured enthalpies, and made volumes 5% too small, on average. Its competing phases and elements may have used any of our builds. Put on one zero, their energies agreed within 0.13 meV per atom in nine of ten, but about one magnetic run in fifty ended in another state."}, "notes": ["A learned potential took the relaxation's first steps, and DFT finished it. No distortion of lower symmetry was looked for, except any that an order of spins or orbitals brings, so the crystal may be unstable against one.", "The hull is built from a list of measured and predicted phases of these elements, in the same method. Most of those were relaxed by a learned potential and then loosely by DFT, which in a few left the potential's cell as it was.", "The formation energy leaves out zero-point energy, which matters with so much hydrogen.", "The cohesive energy is relative to free atoms, and not to free molecules.", "An organic compound can lie far above the hull and still keep, since its bonds change only over high barriers.", "The groups are judged by their atoms' distances, and leave out bonds to metals.", "A label such as C1 counts that element's sites, in the structure's order.", "The formation energy is relative to graphite, H₂ molecules, O₂ molecules, N₂ molecules and solid Br₂.", "Our list of phases has no other structure of this formula, so none was compared.", "In a crystal of molecules, the gap in r²SCAN+rVV10 was typically 35 to 45% narrower than by G₀W₀ in our tests."], "structure": {"cell": {"a": 22.227, "b": 5.827, "c": 7.222, "beta": 107.22}, "sites": [["C", "4a", 0, 0.036, 0], ["C", "4a", 0.022, 0.4537, 0.8454], ["C", "4a", 0.06, 0.0843, 0.9886], ["C", "4a", 0.0701, 0.2933, 0.9108], ["C", "4a", 0.27, 0.1619, 0.5915], ["C", "4a", 0.2836, 0.314, 0.4371], ["C", "4a", 0.3892, 0.3684, 0.4557], ["C", "4a", 0.4507, 0.3068, 0.4355], ["C", "4a", 0.4624, 0.0971, 0.3573], ["H", "4a", 0.0313, 0.3849, 0.2845], ["H", "4a", 0.098, 0.0386, 0.5382], ["H", "4a", 0.2229, 0.2056, 0.6012], ["H", "4a", 0.2447, 0.2959, 0.3028], ["H", "4a", 0.2693, -0.0183, 0.5471], ["H", "4a", 0.2867, 0.4941, 0.4831], ["H", "4a", 0.3301, 0.043, 0.8249], ["H", "4a", 0.3863, 0.4639, 0.021], ["H", "4a", 0.4245, 0.0264, 0.8058], ["H", "4a", 0.4911, 0.3734, 0.0601], ["O", "4a", 0.3161, 0.1974, 0.7713], ["N", "4a", 0.3411, 0.2393, 0.4004], ["Br", "4a", 0.1508, 0.3596, 0.8853]], "relaxed_in": "r²SCAN+rVV10", "before_relaxation": {"source": "a measured one from the Crystallography Open Database", "space_group": "Cc", "cell": {"a": 22.349, "b": 6.033, "c": 7.367, "beta": 107.98}, "sites": [["C", "4a", 0, 0.0443, 0], ["C", "4a", 0.0212, 0.4438, 0.8456], ["C", "4a", 0.0595, 0.0901, 0.989], ["C", "4a", 0.0693, 0.2909, 0.9106], ["C", "4a", 0.2698, 0.166, 0.5951], ["C", "4a", 0.2845, 0.3097, 0.4464], ["C", "4a", 0.3895, 0.3625, 0.4568], ["C", "4a", 0.451, 0.3054, 0.4358], ["C", "4a", 0.4626, 0.1038, 0.3585], ["H", "4a", 0.0286, 0.4194, 0.2926], ["H", "4a", 0.0928, 0.0134, 0.534], ["H", "4a", 0.2276, 0.2043, 0.6036], ["H", "4a", 0.2491, 0.3034, 0.326], ["H", "4a", 0.2692, 0.0083, 0.5575], ["H", "4a", 0.2896, 0.4656, 0.4906], ["H", "4a", 0.3266, 0.054, 0.8332], ["H", "4a", 0.3849, 0.4957, 0.0068], ["H", "4a", 0.4296, 0.0011, 0.8145], ["H", "4a", 0.4925, 0.4071, 0.0526], ["O", "4a", 0.3155, 0.1979, 0.7747], ["N", "4a", 0.3421, 0.2338, 0.4122], ["Br", "4a", 0.1499, 0.3535, 0.8868]]}}, "values": {"formation_energy_eV_per_atom": -0.106, "energy_above_hull_meV_per_atom": 261, "cohesive_energy_eV_per_atom": 4.74, "band_gap_eV": 3.15, "gap_is_direct": false, "least_direct_gap_eV": 3.19, "density_g_per_cm3": 1.7, "volume_Å3_per_atom": 10.15, "magnetic_order": "none", "covalent_groups_of_non_metals_per_formula_unit": {"C9H10BrNO": 1}, "dimensions_of_bonding": 0, "is_polar": true, "nearest_neighbours_Å": {"H–O": 0.99, "C–H": 1.08, "C–N": 1.27, "C–C": 1.39, "C–Br": 1.9}, "neighbours": {"C1, C2, C3 and C9": "1 H at 1.08 to 1.09 Å and 2 C at 1.39 to 1.40 Å (C–C–C 118 to 121°)", "C4": "2 C at 1.39 Å (122° apart) and 1 Br at 1.90 Å", "C5": "2 H at 1.10 Å (108° apart), 1 O at 1.41 Å and 1 C at 1.52 Å (O–C–C 110°)", "C6": "2 H at 1.10 Å (109° apart), 1 N at 1.45 Å and 1 C at 1.52 Å (N–C–C 110°)", "C7": "1 H at 1.10 Å, 1 N at 1.27 Å and 1 C at 1.46 Å (N–C–C 123°)", "C8": "3 C (2 at 1.40 and 1 at 1.46 Å)", "H1, H2, H3, H4, H5, H6, H8, H9 and H10": "1 C at 1.08 to 1.10 Å", "H7": "1 O at 0.99 Å, facing 1 N at 1.73 Å (O–H···N 170°)", "O": "1 H at 0.99 Å and 1 C at 1.41 Å", "N": "2 C at 1.27 and 1.45 Å (118° apart)", "Br": "1 C at 1.90 Å"}, "lowest_mixture_of_other_formulas": [{"formula": "C", "share_of_atoms": 0.364}, {"formula": "NH4Br", "space_group": "P-43m", "share_of_atoms": 0.273, "formation_energy_eV_per_atom": -0.6, "structure_is_from": "the Materials Project"}, {"formula": "CH4", "space_group": "I-43m", "share_of_atoms": 0.227, "formation_energy_eV_per_atom": -0.258, "structure_is_from": "the Materials Project"}, {"formula": "H2O", "space_group": "R-3", "share_of_atoms": 0.136, "formation_energy_eV_per_atom": -1.067, "structure_is_from": "the Materials Project"}], "energy_above_that_mixture_meV_per_atom": 261}, "measured": ["Measured at 173 K: a = 22.349 Å, b = 6.033 Å, c = 7.367 Å and β = 107.98° (Acta Crystallographica E, 2012; COD 2236853). The relaxed volume is 5.4% smaller. In the measured cell, the relaxed fractional coordinates put every atom but H within 0.08 Å of its measured place, and every H within 0.23 Å. A measured place of H is often rough, above all where it was found with X-rays, which hardly see H and put it too near the atom that it is bonded to.", "Measured: volume 10.74 Å³/atom (173 K, diffraction)."], "notes_on_the_results": {"notes": ["Its volume ends 5% smaller than in the measured structure from which it began. The calculation leaves out thermal and zero-point expansion.", "The strongest bonds, judged by their lengths, form separate C₉H₁₀ONBr groups, and the shortest contact between those is H–N at 1.73 Å. Between atoms other than H it is O–N at 2.71 Å.", "No moments survive from a start with parallel spins.", "The band gap is indirect, from a point near k = (0.35, 0, −0.41) to Γ. The least direct gap lies at Γ. Here k is in the reciprocal axes of the conventional cell."]}, "run_times": {"relaxation_and_ground_state": ["The learned potential PET-MAD, first guess at the structure, which DFT may not use (44 atoms): 19 s on 4 vCPUs (Intel Xeon).", "r²SCAN+rVV10 single point (44 atoms, 24 k-points, spin-polarised): 13 s on 16 vCPUs (AMD EPYC).", "r²SCAN+rVV10 relaxation, 2 runs (44 atoms): 19 s (100 k-points, 2 steps) and 32 s (24 k-points, 14 steps) on 16 vCPUs (AMD EPYC).", "r²SCAN+rVV10 single point with band energies, 3 runs (44 atoms, 24 k-points): from 9 s (bands at 10 k-points) to 15 s (bands at 41 k-points) on 16 vCPUs (AMD EPYC), summing to 37 s.", "Together these used 28 vCPU-minutes."]}}